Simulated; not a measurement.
{"what": "The passage of one Mn atom through monolayer 1H-MoSe₂ with no defect.", "series": ["Metals through monolayer 1H-MoSe₂ with no defect (the metal changes)", "Mn through openings in monolayer 1H-MoSe₂ (the opening changes)", "Mn through sheets with no defect (the sheet changes)"], "method": "Plane-wave PAW DFT in our DFT code, with a smooth cutoff about 480 eV, Gaussian smearing of 0.01 eV, a dipole correction and a search for lower electronic states at each minimum and top. Structures, and every value that names no other method, are from r²SCAN+rVV10 on Γ alone, at its own lattice constant. The values of HSE06+rVV10, rev-vdW-DF2, RPBE are single points at those structures, and not their own minima or saddles. HSE06's rVV10 has our DFT code's own fitted damping. RPBE has no dispersion. Each value under energies includes the change that r²SCAN+rVV10 gave on a Γ-centred 3×3 k-mesh. The periodic cell is neutral, with one guest, and the sheet free-standing, with no substrate, metal film or field. Energies are static, with no zero-point or thermal terms, and with collinear spin and no spin–orbit coupling.", "search": "The learned potential PET-MAD-S 1.6 proposed the structures: it dropped the atom on up to ten spots of each face (or of one, where they're alike) and put it at 16 random places in the sheet, all within 2.5 Å of the cell's middle, and relaxed 11 ways through, of which 1 had its minima relaxed in DFT. The minima and tops given here were then relaxed in r²SCAN+rVV10, with every atom free and the cell fixed, the tops by a climbing elastic band. The atom was also dropped on any of the usual sites that those lacked in r²SCAN+rVV10 itself. The path is the lowest over all those hops, which may be joined through copies by symmetry. Hops that looked far lower than the highest weren't climbed. No path was tried on which the atom stays behind in place of one of the sheet's, so a lower route may exist.", "lab_check": "The barriers are unchecked, as we found no measured one for a metal's passage through a known opening. Against related measurements, mostly on supported sheets or bulk crystals, r²SCAN+rVV10 missed two of our marks. Taking a top under the free atom's energy plus 0.3 eV as passable, it gave 4 of 5 reported outcomes (3 of them inferred with DFT's help), but not the only one that was blocked, Au at bilayer silica. For K on graphene it gave a binding 46% (0.46 eV) stronger, and a height just over 7% lower, than those on graphite, against marks of 25% and 7%. It met our marks on 6 bond lengths in graphene's holes (1.2% off on average; 4 are EXAFS fits of N-doped carbon powders) and on adatoms' sites and magnetism (5 of 6 right, but not Co's site).", "known_errors": "The search can miss a lower path or minimum. A second one, with other random starts and twice the effort, moved 5 of 58 random cases' barriers by over 0.1 eV: one down by 0.4 eV (53%), and four up by 8 to 14%. Another learned potential led DFT to a barrier over 0.1 eV lower in 2 of 27 (by 4 to 5%), and to such a deeper minimum in 1 of 28 (by 7% of its binding). Cells about twice as large moved 10 barriers by 0.05 eV on average (1.5% of their mean, but 45% of the smallest), and their binding energies by up to 7%, though the cases that depend most on the k-mesh weren't among them. In 4 cases VASP, on the same structures, differed by up to 0.02 eV in the barrier (at most 8%) and up to 0.13 eV in the binding energy (29% of that one).", "definitions": "A minimum counts if the guest has pulled none of the sheet's atoms from its place, or else only where no other was found. A landing is the lowest such one that an atom dropped from that side relaxed into, which can lie within the sheet, or at which the proposed paths stopped at over 2.2 Å from the middle on that side, if the way from there has the same top. A barrier is the path's top over that landing, so it leaves out the energy to get away again afterwards. The binding energy is the free atom's and the empty sheet's, less that of the deepest minimum that counts, which needn't lie on the path. A height is over the sheet's middle plane, as that lies about the atom. The solid metal is Mn started in its antiferromagnetic γ form, which in r²SCAN+rVV10 slides to bcc.", "empty_sheet": {"cell": "Mo27Se54", "unstrained_lattice_constant_A": 3.304, "faces_are_alike": true, "widest_straight_channel_radius_to_the_nuclei_A": 1.91, "cell_moment_muB": {"r²SCAN+rVV10": 0.0, "HSE06+rVV10": 0.0, "rev-vdW-DF2": 0.0, "RPBE": 0.0}, "highest_filled_and_lowest_empty_level_from_the_upper_vacuum_eV": {"r²SCAN+rVV10": [-5.58, -4.01], "HSE06+rVV10": [-5.81, -3.87]}}, "free_atom_moment_muB": {"r²SCAN+rVV10": 5.0, "HSE06+rVV10": 5.0, "rev-vdW-DF2": 5.0, "RPBE": 5.0}, "outcome": "In r²SCAN+rVV10 the cell's moment is 5 μB at the upper landing and 3 at the top, so the barrier assumes that the spin changes freely on the way.", "energies": {"barrier_from_above_eV": {"r²SCAN+rVV10": 0.94, "HSE06+rVV10": 1.53, "rev-vdW-DF2": 0.29, "RPBE": 0.5}, "binding_energy_eV": {"r²SCAN+rVV10": 0.88, "HSE06+rVV10": 0.68, "rev-vdW-DF2": 0.62, "RPBE": 0.17}, "top_over_the_free_atom_eV": {"r²SCAN+rVV10": 0.06, "HSE06+rVV10": 0.85, "rev-vdW-DF2": -0.32, "RPBE": 0.34}, "deepest_minimum_over_the_solid_metal_eV": {"r²SCAN+rVV10": 2.57}, "top_over_the_solid_metal_eV": {"r²SCAN+rVV10": 3.51}}, "agreement": {"barrier_from_above": "The 4 functionals span 1.24 eV (132% of r²SCAN+rVV10's value), and agree on the sign.", "binding_energy": "The 4 functionals span 0.71 eV (81% of r²SCAN+rVV10's value), and agree on the sign.", "top_over_the_free_atom": "The 4 functionals span 1.17 eV, and differ in sign."}, "rates": {"about": "log₁₀ of the passages a second of an atom at the upper landing, by Arrhenius's law with an assumed, and not calculated, attempt frequency of 10¹³ per second. It leaves out getting away on the far side, and the atom's leaving by easier ways.", "at_100_C": {"r²SCAN+rVV10": 0.3, "HSE06+rVV10": -7.7, "rev-vdW-DF2": 9.1, "RPBE": 6.2, "spread_in_decades": 16.7}, "at_400_C": {"r²SCAN+rVV10": 6.0, "HSE06+rVV10": 1.5, "rev-vdW-DF2": 10.8, "RPBE": 9.3, "spread_in_decades": 9.3}}, "landing_from_above": {"height_A": 3.34, "nearest_neighbours_A": {"Se": [2.61, 2.62, 2.62]}, "guest_hirshfeld_moment_muB": 5.31, "guest_bader_charge_e": 0.7, "largest_move_of_a_sheet_atom_A": 0.09, "cell_moment_muB": {"r²SCAN+rVV10": 5.0, "HSE06+rVV10": 5.0, "rev-vdW-DF2": 5.0, "RPBE": 5.0}, "highest_filled_and_lowest_empty_level_from_the_upper_vacuum_eV": {"r²SCAN+rVV10": [-4.03, -3.88], "HSE06+rVV10": [-4.25, -3.75]}}, "top_of_the_path": {"height_A": 1.7, "nearest_neighbours_A": {"Se": [2.25, 2.27, 2.35], "Mo": [2.41, 2.71, 2.8]}, "guest_hirshfeld_moment_muB": 3.08, "guest_bader_charge_e": 0.58, "sheet_bonds_opened": ["Mo–Se from 2.53 to 3.29 Å"], "largest_move_of_a_sheet_atom_A": 0.75, "cell_moment_muB": {"r²SCAN+rVV10": 3.0, "HSE06+rVV10": 3.0, "rev-vdW-DF2": 3.0, "RPBE": 3.0}, "highest_filled_and_lowest_empty_level_from_the_upper_vacuum_eV": {"r²SCAN+rVV10": [-4.78, -4.01], "HSE06+rVV10": [-4.91, -3.88]}, "energy_of_bending_the_sheet_alone_eV": 2.63}, "path": {"about": "From above to below, in r²SCAN+rVV10, without the finer mesh. Energies count from the landing from above, and the images' include the smearing's entropy.", "steps": [{"minimum_eV": 0.0, "height_A": 3.34, "nearest_neighbours_A": {"Se": [2.61, 2.62, 2.62]}}, {"hop": "climbed", "top_eV": 0.96, "images_height_A": [3.34, 2.88, 2.59, 2.31, 1.96, 1.8, 1.7, 1.41], "images_eV": [0.0, 0.27, 0.46, 0.71, 0.88, 0.89, 0.96, 0.84], "images_cell_moment_muB": [5.0, 5.0, 3.0, 3.0, 3.0, 3.0, 3.0, 3.0]}, {"minimum_eV": 0.84, "height_A": 1.41, "nearest_neighbours_A": {"Se": [2.23, 2.33, 2.35], "Mo": [2.4, 2.54, 2.75]}}, {"hop": "climbed", "top_eV": 0.9, "images_height_A": [1.41, 1.32, 1.02, 0.54, 0.27, -0.01], "images_eV": [0.84, 0.9, 0.76, 0.63, 0.52, 0.49], "images_cell_moment_muB": [3.0, 3.0, 3.0, 3.0, 3.0, 3.0]}, {"minimum_eV": 0.49, "height_A": -0.01, "nearest_neighbours_A": {"Mo": [2.3, 2.3, 2.31], "Se": [2.5, 2.5, 2.5, 2.51, 2.51, 2.51]}}, {"hop": "climbed", "top_eV": 0.9, "images_height_A": [-0.01, -0.25, -0.6, -1.08, -1.32, -1.41], "images_eV": [0.49, 0.51, 0.66, 0.77, 0.9, 0.84], "images_cell_moment_muB": [3.0, 3.0, 3.0, 3.0, 3.0, 3.0]}, {"minimum_eV": 0.84, "height_A": -1.41, "nearest_neighbours_A": {"Se": [2.23, 2.33, 2.35], "Mo": [2.4, 2.54, 2.75]}}, {"hop": "a copy of another by symmetry", "top_eV": 0.96, "images_height_A": [-1.41, -1.7, -1.8, -1.96, -2.31, -2.59, -2.88, -3.34], "images_eV": [0.84, 0.96, 0.89, 0.88, 0.71, 0.46, 0.27, 0.0], "images_cell_moment_muB": [3.0, 3.0, 3.0, 3.0, 3.0, 3.0, 5.0, 5.0]}, {"minimum_eV": 0.0, "height_A": -3.34, "nearest_neighbours_A": {"Se": [2.61, 2.62, 2.62]}}], "higher_paths_tops_eV": [1.68]}, "structures": {"about": "Cartesian positions in Å, from r²SCAN+rVV10, of the guest and of 24 of the sheet's atoms about its way.", "cell": [[14.866, 8.583, 0.0], [-14.866, 8.583, 0.0], [0.0, 0.0, 17.0]], "empty": ["Mo 3.30 1.91 0.00", "Se -3.30 3.81 1.66", "Se -3.30 3.81 -1.66", "Mo 0.00 1.91 0.00", "Se 1.65 0.95 1.66", "Se 1.65 0.95 -1.66", "Mo -1.65 4.77 0.00", "Se 0.00 3.81 1.66", "Se 0.00 3.81 -1.66", "Mo 1.65 4.77 0.00", "Se 3.30 3.81 1.66", "Se 3.30 3.81 -1.66", "Mo -1.65 -0.95 0.00", "Se 0.00 -1.91 1.66", "Se 0.00 -1.91 -1.66", "Mo 1.65 -0.95 0.00", "Mo -4.96 -0.95 0.00", "Se -3.30 -1.91 1.66", "Se -3.30 -1.91 -1.66", "Se -4.96 0.95 1.66", "Se -4.96 0.95 -1.66", "Mo -3.30 1.91 0.00", "Se -1.65 0.95 1.66", "Se -1.65 0.95 -1.66"], "landing_from_above": ["Mn 0.00 1.91 3.41", "Mo 3.33 1.94 0.02", "Se -3.34 3.84 1.68", "Se -3.31 3.82 -1.65", "Mo 0.00 1.91 0.08", "Se 1.71 0.92 1.70", "Se 1.63 0.96 -1.60", "Mo -1.69 4.77 0.02", "Se 0.00 3.89 1.70", "Se 0.00 3.80 -1.60", "Mo 1.69 4.77 0.02", "Se 3.34 3.84 1.68", "Se 3.31 3.82 -1.65", "Mo -1.64 -0.99 0.02", "Se 0.00 -1.95 1.68", "Se 0.00 -1.91 -1.65", "Mo 1.64 -0.99 0.02", "Mo -4.95 -0.95 0.00", "Se -3.32 -1.93 1.66", "Se -3.29 -1.90 -1.65", "Se -4.98 0.95 1.66", "Se -4.94 0.96 -1.65", "Mo -3.33 1.94 0.02", "Se -1.72 0.92 1.70", "Se -1.64 0.96 -1.60"], "top_of_the_path": ["Mn -1.33 2.76 1.88", "Mo 3.29 1.92 0.01", "Se -3.41 3.86 1.83", "Se -3.21 3.79 -1.44", "Mo -0.09 1.84 0.02", "Se 1.62 0.94 1.64", "Se 1.66 0.95 -1.68", "Mo -1.58 4.90 0.23", "Se 0.24 4.34 2.14", "Se 0.00 3.83 -1.45", "Mo 1.71 4.83 0.10", "Se 3.37 3.82 1.68", "Se 3.26 3.83 -1.63", "Mo -1.68 -1.05 -0.01", "Se 0.02 -1.98 1.62", "Se 0.00 -1.91 -1.70", "Mo 1.65 -0.96 -0.03", "Mo -4.98 -0.98 -0.01", "Se -3.35 -2.03 1.62", "Se -3.32 -1.93 -1.69", "Se -5.04 0.87 1.72", "Se -4.92 0.96 -1.62", "Mo -3.33 1.80 0.16", "Se -1.82 0.54 1.96", "Se -1.71 0.91 -1.58"]}, "run_times": ["relaxation with r²SCAN+rVV10 in our DFT code (3 atoms): 7 s on 8 vCPUs (AMD EPYC).", "starting structures, relaxed by the learned potential PET-MAD-S 1.6 (81 atoms): 41 s on 4 vCPUs (AMD EPYC).", "r²SCAN+rVV10 relaxations in our DFT code, with searches for lower electronic states, 9 runs (81 to 82 atoms): 140 to 1,391 s each on 16 vCPUs (AMD EPYC).", "a search for resting places and paths, by the learned potential PET-MAD-S 1.6 (82 atoms): 1,427 s on 8 vCPUs (AMD EPYC).", "r²SCAN+rVV10 climbing elastic band in our DFT code, with a search for lower electronic states at its top, 4 runs (82 atoms): 1,544 to 3,635 s each on 16 vCPUs (AMD EPYC).", "single points in our DFT code, with searches for lower electronic states, by r²SCAN+rVV10, rev-vdW-DF2, RPBE, 4 runs (1 to 82 atoms): 38 to 1,642 s each on 16 vCPUs (AMD EPYC).", "HSE06+rVV10 single point in our DFT code, started from r²SCAN+rVV10's, with searches for lower electronic states, 4 runs (1 to 82 atoms): 14 to 95 s each on one H200.", "single points in our DFT code, with searches for lower electronic states, by r²SCAN+rVV10 (81 atoms): 175 s on 16 vCPUs (AMD EPYC).", "r²SCAN+rVV10 relaxation of the solid metal in our DFT code (2 atoms): 13 s on 8 vCPUs (AMD EPYC)."]}